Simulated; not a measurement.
{"fragment": "CCCHCC", "formula": "C5H", "covered_by": "I*, 3 in the cell, or 3.3 a nm²", "face": "CoAl(110)", "about": "Part of a network of reactions for the thermal atomic layer deposition of CoAl on itself. The slab was cut from the crystal at rev-vdW-DF2's lattice (a = 2.839 Å), and is 6.2 Å thick, with its lowest 50% of atoms held and Al and Co outermost. It's the face that NiAl and RhAl have lowest in rev-vdW-DF2, and its surface energy is 5% above that of CoAl's own lowest, (210), at the middle of the film's range of chemical potentials. In rev-vdW-DF2's tests of this slab with Cl, CO and an adatom, a finer k-mesh than the energies' moved an energy of adsorption by up to 0.02 eV (0.8%), a wider cell (where the site was the same) by 0.006 eV (0.3%), and more held layers by 0.04 eV (1.9%), where the percentages are of those energies' mean size. The clean slab has no moment in rev-vdW-DF2, but r²SCAN+rVV10 has a magnetic state that is 41 meV an atom lower, which isn't used.", "method": "Plane-wave PAW DFT in our DFT code. rev-vdW-DF2 made the structures and vibrations, from starts that learned potentials proposed, and r²SCAN+rVV10, optB88-vdW and RPBE are single points on those structures. optB88-vdW is close kin to rev-vdW-DF2, so their agreement shows little. RPBE has no dispersion, so it binds large fragments too weakly, to the slab and to each other. A star marks what is adsorbed. Energies are electronic, with no zero-point energy unless they say so. PET-MAD ran with D3 dispersion. The slab is Al32Co32, with its lowest 32 atoms held, in a cell of 0.91 nm² by 22.5 Å, with a dipole correction. Its k-mesh is 2×2 shifted for structures and 3×3 shifted for energies, which are extrapolated from a Gaussian smearing of 0.2 eV. Each energy had a search for lower electronic states. rev-vdW-DF2's also tested for a magnet, and the other methods have spin only where it found one. In a bond or a structure the slab's atoms are marked (s) and the layer's (l), and z is from the slab's highest atom under the layer alone. Atoms count as bonded within 1.22 times the sum of their covalent radii plus 0.1 Å, and hollows of different stacking aren't told apart. Wavenumbers are with the slab held still, so by the reduced mass the stretch of a bond to one of its atoms is too low, by up to about half where that atom is much the lighter. The layer is held still too, so the stretch of a heavy atom's bond to one of its light atoms can be several times too low. The layer's copies are spectators, and whatever the equation names is added to them. Every structure has that same count, which stay whole on the slab but are arranged anew, and its energy is taken against the layer alone, as its own search arranged it, which needn't be the lowest way. What is added can squeeze the spectators into the rest of a small cell, which can cost more than on a wide face at this coverage. Only a metal atom that is added, bare or in a complex, may bond to spectators, and not if one of its ligands is their like. Any other bond to one counts as another species, and so as another step. Whether such a layer would form, or last at a process's temperature, isn't tested here.", "the_layer_alone_in_rev-vdW-DF2": {"copies_by_their_bonds": {"I to 2 Al and 2 Co": 3}}, "known_errors": ["Against 9 binding energies of H, O and small molecules on Ru, Rh and Ir, derived from measurements, the mean absolute error was 0.33 eV (29% of the mean size) in rev-vdW-DF2, 0.49 (43%) in r²SCAN+rVV10, 0.33 (29%) in optB88-vdW and 0.29 (25%) in RPBE. In rev-vdW-DF2, all of them were too strong. RPBE's error is mostly that of NH₃ and two alkanes, which it binds too weakly or not at all. In rev-vdW-DF2, 7 differences between them of over 0.2 eV (0.61 on average) were 25% off, and 100% had the right sign. So rev-vdW-DF2 missed our pass mark (0.2 eV and 25%, with differences under 50% off and 85% right in sign). Trends between faces are barely tested. No measured case had a halogen, a precursor or a large ligand, or was on Mo or a compound.", "That check is of clean faces. Among spectators only two values were checked, water's binding among O on Ru and CO's barrier to burning among O on Rh (with 0.44 of a layer, against the measured 0.5), and the mean absolute error was 0.18 eV (20% of the mean size) in rev-vdW-DF2, 0.33 (37%) in r²SCAN+rVV10, 0.18 (21%) in optB88-vdW and 0.27 (30%) in RPBE. These are too few for a pass.", "A lower arrangement may exist. A fragment that is no step's reactant has seldom had such a start.", "Of 161 random states and tops on covered faces, a search twice as long from another seed found one lower by over 0.1 eV for 29 (18%), by 1.12 eV at most, and only a higher one for 25. It found one for 1 of the 2 that had none.", "In 14 random cases with no spin in the narrower cells, VASP's r²SCAN+rVV10 gave the saddles' heights over their two ends within 0.008 eV of this program's on average (1.0% of their mean size), and 0.04 eV at worst."], "search": "The learned potential PET-MAD relaxed 72 starts, and then 32 changes to the lowest. Some were set aside, as it bonded to a spectator (14 starts). Another learned potential relaxed the lowest again. DFT relaxed 5 of the proposed structures.", "reaction": "5 CH4(g) → CCCHCC* + 9.5 H2(g)", "its_energy_eV": {"covered": {"rev-vdW-DF2": 7.81, "r²SCAN+rVV10": 8.51, "optB88-vdW": 7.84, "RPBE": 9.52, "range": "1.71 eV, 20% of their mean size (0.70 eV without RPBE)", "signs": "agree"}, "clean": {"rev-vdW-DF2": 6.93, "r²SCAN+rVV10": 7.49, "optB88-vdW": 7.05, "RPBE": 8.46}}, "rise_from_the_clean_face_eV": {"rev-vdW-DF2": 0.87, "r²SCAN+rVV10": 1.02, "optB88-vdW": 0.79, "RPBE": 1.06, "range": "0.27 eV, 29% of their mean size (0.23 eV without RPBE)", "signs": "agree"}, "in_rev-vdW-DF2": {"bonded": "C to 1 Al and 2 Co (×2); C to 1 Al and 1 Co (×2)", "bonded_on_the_clean_face": "C to 2 Al and 2 Co; C to 1 Al and 1 Co (×2); C to 1 Al and 2 Co", "bonds_to_the_slab_Å": {"C1–Co(s)": [1.96, 2.08], "C1–Al(s)": [1.97], "C2–Co(s)": [1.94], "C2–Al(s)": [2.3], "C5–Co(s)": [2.17], "C5–Al(s)": [2.23], "C6–Co(s)": [1.85, 2.08], "C6–Al(s)": [2.12]}, "own_bonds_Å": {"C1–C2": 1.36, "C2–C3": 1.39, "C3–H4": 1.1, "C3–C5": 1.44, "C5–C6": 1.31}, "bader_charge_e": -2.3, "bader_charges_e": {"C1": -0.83, "C2": -0.47, "C3": 0.01, "H4": 0.07, "C5": -0.54, "C6": -0.56}, "work_function_eV": {"the_layer_alone": 4.6, "with_it": 4.71}, "wavenumbers_cm-1": "156 264 280 305 330 373 403 414 486 505 626 705 907 1028 1244 1574 1688 3032", "to_the_nearest_spectators_Å": ["C1–I(l) 3.28", "C5–I(l) 3.74", "C1–I(l) 4.37"], "structure_Å": "C1 0.00 0.00 1.26; C2 0.61 -1.19 1.52; C3 1.39 -2.07 2.25; H4 1.80 -1.82 3.24; C5 1.73 -3.32 1.62; C6 1.67 -4.57 1.22; Al(s) -1.23 1.08 0.17; Co(s) 1.33 0.96 -0.02; Co(s) -0.24 -1.26 -0.22; Al(s) 2.25 -1.37 -0.08; Al(s) 0.37 -3.58 -0.14; Co(s) 2.98 -3.69 -0.12; Co(s) 1.41 -5.85 -0.08; I(l) 2.26 2.21 2.12; I(l) -1.89 -3.89 2.37; I(l) -4.28 -0.27 2.09"}, "run_times": ["a search for a fragment's layers with the learned potential PET-MAD (74 atoms): 1,195 s on 16 vCPUs (AMD EPYC).", "anneals by molecular dynamics, and relaxations with a learned potential, and not DFT (67 atoms): 94 s on one shared H100.", "relaxations with a learned potential, and not DFT, 2 runs (67 to 73 atoms): 1 to 2 s each on one shared H100.", "rev-vdW-DF2 relaxation of a slab in our DFT code, 9 runs (67 to 73 atoms): 42 to 308 s each on 16 vCPUs (AMD EPYC, Intel Xeon).", "rev-vdW-DF2 single point on a slab in our DFT code, with a search for lower electronic states, 4 runs (67 to 73 atoms): 28 to 617 s each on 16 vCPUs (AMD EPYC, Intel Xeon).", "a search for a fragment's poses with the learned potential PET-MAD (70 atoms): 503 s on 16 vCPUs (AMD EPYC).", "a search for a fragment's poses among spectators with the learned potential PET-MAD (73 atoms): 305 s on 16 vCPUs (AMD EPYC).", "r²SCAN+rVV10 single point on a slab in our DFT code, with a search for lower electronic states, 2 runs (67 to 73 atoms): 112 to 193 s each on 16 vCPUs (AMD EPYC, Intel Xeon).", "optB88-vdW single point on a slab in our DFT code, with a search for lower electronic states, 2 runs (67 to 73 atoms): 27 to 41 s each on 16 vCPUs (AMD EPYC).", "RPBE single point on a slab in our DFT code, with a search for lower electronic states, 2 runs (67 to 73 atoms): 31 to 52 s each on 16 vCPUs (AMD EPYC, Intel Xeon).", "rev-vdW-DF2 force constants of an adsorbate by finite differences in our DFT code (73 atoms): 316 s on 16 vCPUs (AMD EPYC)."]}